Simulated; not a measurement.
{"formula": "SiSeS", "space_group": "P2_1/c", "property": "Seebeck coefficient against doping and temperature", "of": {"carriers": "electrons"}, "method": {"name": "Boltzmann equation at a constant relaxation time, on r²SCAN's bands with spin–orbit coupling and without rVV10", "program": "The DFT code and BoltzTraP2 26.3.1", "known_error": "In our only tests with gaps over 1 eV in r²SCAN, on three oxides and TiCoSb, whose gaps reach 2.2 eV, it fell short of all 14 measured coefficients, typically by a third."}, "notes": ["BoltzTraP2 interpolated the bands from 474 k-points that symmetry leaves distinct, and misses further points near the edges by about 2 meV.", "Each mass is that of one parabolic band with as many electrons and the same conductivity or Seebeck coefficient.", "The values without an axis are for grains of all orientations side by side. In so low a symmetry the axes are the conductivity's principal ones, which are found anew at each doping and temperature.", "While one sign of carrier conducts, the coefficient depends on how the relaxation time changes with energy, and not on its length. The second set of values has scattering in proportion to the density of states, which in doped crystals missed measurements by more, nearly always falling short, and sometimes had the wrong sign.", "The highest power factor is sought among the dopings of 10¹⁷ to 10²¹ per cm³ that give the coefficient the carriers' own sign, and leave the Fermi level within 0.5 eV of the gap.", "Doping only moves the Fermi level in the static crystal's bands, which is crude at 10²¹ per cm³. Phonon drag and polarons are left out, and whether the crystal can be so doped or so heated isn't calculated.", "The remaining notes are on the crystal's structure and ground state.", "The gap in r²SCAN+rVV10 is typically 20 to 30% too narrow, by our tests."], "structure": {"cell": {"a": 6.657, "b": 7.685, "c": 6.173, "beta": 108.12}, "sites": [["Si", "4e", 0.1267, 0.1316, 0.1242], ["Se", "4e", 0.2684, 0.129, 0.5122], ["S", "4e", 0.2099, 0.6148, 0.5143]], "relaxed_in": "r²SCAN+rVV10", "starting_structure": "a calculated one, made by putting other elements into a structure from the Materials Project or the Crystallography Open Database and relaxing it with the learned potential PET-OMat"}, "values": {"net_doping_per_cm3": [1e+18, 1e+19, 1e+20, 1e+21], "seebeck_coefficient_microvolt_per_K": {"300 K": [-635, -437, -242, -76], "600 K": [-711, -512, -315, -126], "900 K": [-750, -552, -354, -160]}, "seebeck_coefficient_with_scattering_by_density_of_states_microvolt_per_K": {"300 K": [-589, -392, -203, -65], "600 K": [-678, -480, -285, -107], "900 K": [-722, -524, -327, -137]}, "seebeck_coefficient_by_axis_microvolt_per_K": {"best conducting": {"300 K": [-636, -438, -245, -78], "600 K": [-713, -515, -317, -125], "900 K": [-749, -551, -353, -156]}, "second": {"300 K": [-641, -443, -248, -79], "600 K": [-716, -518, -320, -132], "900 K": [-756, -558, -360, -166]}, "third": {"300 K": [-619, -421, -224, -59], "600 K": [-689, -491, -294, -113], "900 K": [-736, -538, -341, -155]}}, "conductivity_over_relaxation_time_1e18_per_ohm_m_s": {"300 K": [0.032, 0.32, 3.2, 31], "600 K": [0.031, 0.31, 3.1, 29], "900 K": [0.029, 0.29, 2.9, 28]}, "conductivity_over_relaxation_time_by_axis_1e18_per_ohm_m_s": {"best conducting": {"300 K": [0.046, 0.46, 4.6, 46], "600 K": [0.045, 0.45, 4.5, 44], "900 K": [0.043, 0.43, 4.2, 40]}, "second": {"300 K": [0.034, 0.34, 3.4, 34], "600 K": [0.034, 0.34, 3.4, 33], "900 K": [0.033, 0.33, 3.3, 32]}, "third": {"300 K": [0.017, 0.17, 1.7, 12], "600 K": [0.014, 0.14, 1.4, 11], "900 K": [0.012, 0.12, 1.2, 11]}}, "fermi_level_above_the_conduction_band_bottom_eV": {"300 K": [-0.12, -0.06, 0.0, 0.12], "600 K": [-0.3, -0.18, -0.06, 0.1], "900 K": [-0.5, -0.32, -0.14, 0.08]}, "conductivity_mass_in_electron_masses": {"300 K": [0.88, 0.88, 0.88, 0.91], "600 K": [0.91, 0.91, 0.91, 0.96], "900 K": [0.97, 0.97, 0.97, 1.0]}, "seebeck_mass_in_electron_masses": {"300 K": [3.0, 3.0, 3.0, 2.6], "600 K": [2.7, 2.7, 2.7, 2.4], "900 K": [2.4, 2.4, 2.4, 2.2]}, "highest_power_factor_over_relaxation_time_1e10_W_per_m_K2_s": {"300 K": 24, "600 K": 50, "900 K": 71}, "doping_at_that_power_factor_per_cm3": {"300 K": 4e+20, "600 K": 6e+20, "900 K": 9e+20}, "seebeck_coefficient_at_that_power_factor_microvolt_per_K": {"300 K": -145, "600 K": -165, "900 K": -172}, "gap_of_these_bands_eV": 3.1}, "ground_state": {"method": "r²SCAN+rVV10", "program": "dft", "energy_above_hull_meV_per_atom": 5, "magnetic_order": "none"}, "notes_on_the_results": {"notes": ["The bands have a gap of 3.10 eV, against a gap of 3.11 eV without spin–orbit coupling.", "Within 0.3 eV of their bottom, the conduction bands have minima at Γ (one valley), at a point near k = (0.4, 0, −0.5) (2 valleys, 0.01 eV higher), at a point near k = (0.4, 0, −0.53) (2 valleys, 0.02 eV higher) and at the zone-boundary point k = (0.5, 0, −0.5) (one valley, shared by 2 bands, 0.22 eV higher). Here k is in the reciprocal axes of the conventional cell. Valleys with a barrier of under 15 meV between them count as one."]}, "run_times": {"this_property": ["r²SCAN single point, 2 runs (12 atoms): 4 s (36 k-points) and 11 s (144 k-points) on 4 vCPUs (AMD EPYC).", "r²SCAN single point with band energies (12 atoms, 36 k-points, bands at 99 k-points): 10 s on 16 vCPUs (Intel Xeon).", "r²SCAN single point with band energies, 2 runs (12 atoms, 36 k-points): 9 s (bands at 15 k-points) and 15 s (bands at 47 k-points) on 4 vCPUs.", "r²SCAN+SOC single point with band energies, 3 runs (12 atoms, 36 k-points): from 19 s (bands at 48 k-points) to 47 s (bands at 219 k-points) on 16 vCPUs, summing to 1.7 min.", "BoltzTraP2, band interpolation and Boltzmann transport (12 atoms, 14 bands, 474 irreducible k-points): 6 s on 4 vCPUs (AMD EPYC).", "BoltzTraP2, band interpolation and search for valleys (12 atoms, 14 bands, 474 irreducible k-points): 4 s on 4 vCPUs (AMD EPYC).", "Together these used 33 vCPU-minutes."]}}